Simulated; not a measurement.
{"film": "organosilicate glass (SiCOH) with two methyl groups to three Si", "guest": "W", "method": "Plane-wave PAW DFT in our DFT code, at Γ, in fixed periodic cells with one added atom of the guest. Many starts were proposed by a learned potential, and r²SCAN found every structure here, with a cutoff of 330 eV, coarse grids and a held total spin. Energies are single points at those structures, with a free spin and the program's search for lower electronic states, in r²SCAN, r²SCAN+rVV10 and PBEsol at 570 eV, and in HSE06 and DD-PBE0 at 510 eV. (The cutoffs are smooth, and the program's warnings quote their upper ends, 10% higher.) Another method may prefer another site, spin or path than r²SCAN's. DD-PBE0 is PBE0 with 1/ε∞ of exact exchange, here 0.48. A full shell with a wide gap was tested for a magnetic state only in r²SCAN. There is no spin–orbit coupling, and no thermal or zero-point term. A cell's highest filled and lowest empty Kohn–Sham levels are given where they lie at the guest, shifted for its images, which can put them outside the gap.", "cells": "The film is modelled by 5 periodic cells, with no surface, which were chosen from 12 for a low energy and a wide gap. Each was built from chosen groups, with no dangling bond, by Wooten, Winer and Weaire's bond switching on our own rough springs, at a chosen 1.45 g/cm³, so its chemistry is assumed, and a deposited film has more defects. The learned potential PET-MAD-S 1.6 then relaxed each, with or without a brief anneal, and kept whichever of 50 or more local disturbances lowered it, and r²SCAN+rVV10 relaxed it to zero stress. This record uses 4 of them.", "check_against_measurements": "We found no measured energy of solution or charge level to check these against. Ten ions' bonds in silica, two silicate glasses and As₂Se₃ were a mean of 3.7% from those in X-ray absorption, and mostly too long, which missed our mark of 3%. The measured ions have compensating charges nearby, which these lack, and six are in a glass of another composition.", "known_errors": "Cells scatter by a median 0.14 eV, and in 10 trials another seed's first search moved the stablest energy by a mean of 0.15 eV (each about 6% of a typical one), and at worst by 0.65 eV. In cells four times as large, 9 energies at charge +1 moved by a mean of 0.02 eV (about 1%), 16 at +2 by 0.10 eV (2%), and 10 at higher charges by 0.25 eV (5%), and at worst by 0.53 eV. About a tenth of charged sites have a potential that is centred away from the guest, and can be further off. VASP's r²SCAN, at the same structures, differed from 21 energies of solution by a mean of 0.04 eV (1.5%). A search twice as hard found a site over 0.1 eV lower for 16 of 81 charges, and ended that much higher for 3. Real films have rarer and deeper sites, and other defects, than a few small cells do, and their density may differ.", "film_alone": {"atoms_in_a_cell": {"Si": 27, "C": 18, "O": 45, "H": 54}, "density_g_per_cm3": 1.6, "r²SCAN_permittivity_at_Γ_as_a_median_of_three_cells": {"static": 3.08, "optical": 2.09}, "gap_at_Γ_eV": {"r²SCAN": 6.3, "r²SCAN+rVV10": 6.16, "PBEsol": 5.66, "HSE06": 7.13, "DD-PBE0": 9.95}}, "definitions": "An energy of solution is that of moving one atom from its own crystal (bcc W, relaxed in each semilocal method on a dense mesh), or from the vacuum, to the lowest site found in a cell. Any electrons go to or from the middle of that method's gap. A real contact sets another Fermi level, and each eV higher adds the charge × 1 eV, so a negative energy needn't mean that the metal dissolves. A charge is the whole cell's, and needn't be the guest's oxidation state. Its images are corrected by Kumagai and Oba's scheme. Charges from 0 to +2 were tried. A learned potential relaxed over 100 starts in a cell, in its voids and its bonds, and at each charge r²SCAN relaxed the lowest few and some others. The guest replaces no atom, so a slow reaction with the film could end lower. A charge has values only if r²SCAN leaves no loose electron, hole or spin in the film in at least half of the cells, though the film's own bonds may take up or give a pair of electrons. A level under 0 or over the gap lies in a band. Two of the film's atoms count as bonded up to 0.33 Å over their covalent radii's sum, unless both are Si, Ge, B or P and they share two or more N, O or C neighbours. A bond is listed as broken or made only if their distance also changes by over 0.5 Å, and a metal's contacts with metals, Si or Ge aren't listed.", "stablest_charge_at_mid-gap": {"r²SCAN": "0", "r²SCAN+rVV10": "0", "PBEsol": "0", "HSE06": "0", "DD-PBE0": "+1"}, "its_mean_energy_of_solution_eV": {"from_its_crystal": {"r²SCAN": 4.97, "r²SCAN+rVV10": 5.04, "PBEsol": 5.17}, "from_the_free_atom": {"r²SCAN": -2.96, "r²SCAN+rVV10": -3.31, "PBEsol": -3.97, "HSE06": -2.42, "DD-PBE0": -2.2}}, "references'_moments_μB": {"the_free_atom": 6.0}, "mean_charge_levels_over_the_valence_edge_eV": {"r²SCAN": {"+2/+1": 1.31, "+1/0": 2.6}, "r²SCAN+rVV10": {"+2/+1": 1.32, "+1/0": 2.64}, "PBEsol": {"+2/+1": 1.2, "+1/0": 2.03}, "HSE06": {"+2/+1": 2.06, "+1/0": 3.35}, "DD-PBE0": {"+2/+1": 3.77, "+1/0": 5.37}}, "methods_agree_on": {"the_stablest_charge": false, "the_sign_from_its_crystal": true, "the_sign_from_the_free_atom": true}, "by_charge": {"0": {"mean_from_its_crystal_eV": {"r²SCAN": 4.97, "r²SCAN+rVV10": 5.04, "PBEsol": 5.17}, "mean_from_the_free_atom_eV": {"r²SCAN": -2.96, "r²SCAN+rVV10": -3.31, "PBEsol": -3.97, "HSE06": -2.42, "DD-PBE0": -1.8}, "r²SCAN_lowest_sites": {"cell 1": {"from_its_crystal_eV": 4.79, "film's_bonds_changed": {"broken": {"Si–C": 1, "C–H": 2}}, "neighbours_Å": "H 1.69, H 1.69, C 1.84, C 2.15, O 2.37", "guest's_Bader_charge_e": 1.58, "cell's_moment_μB": 0, "highest_filled_level": {"over_the_film's_valence_edge_eV": 1.61, "share_on_the_guest": 0.36}, "lowest_empty_level": {"over_the_film's_valence_edge_eV": 5.39, "share_on_the_guest": 0.4}, "atoms_within_3.6_Å_of_the_guest_xyz": "H 1.42 0.60 0.68; H -0.14 -1.64 -0.41; C -0.96 0.32 1.54; C 0.66 1.43 -1.46; H -1.27 -0.76 1.57; O -1.66 0.20 -1.68; Si 1.79 -1.35 1.08; H 1.57 1.02 -1.92; H 0.91 2.42 -1.07; H -1.37 0.97 2.30; Si -0.80 1.37 -2.54; O 3.01 -1.42 -0.01; O 1.49 -2.93 1.46; O 2.48 -0.78 2.48"}, "cell 2": {"from_its_crystal_eV": 5.21, "film's_bonds_changed": {"broken": {"C–H": 2}}, "neighbours_Å": "H 1.69, H 1.70, C 2.07, C 2.12, O 2.49", "guest's_Bader_charge_e": 1.64, "cell's_moment_μB": 2.0, "guest's_Hirshfeld_moment_μB": 1.69, "highest_filled_level": {"over_the_film's_valence_edge_eV": 3.03, "share_on_the_guest": 0.6}, "lowest_empty_level": {"over_the_film's_valence_edge_eV": 5.4, "share_on_the_guest": 0.56}, "atoms_within_3.6_Å_of_the_guest_xyz": "H 1.03 1.34 0.05; H -0.67 -0.16 1.55; C -1.64 0.47 -1.18; C 0.93 -1.66 -0.93; O 1.79 -0.90 1.48; H -2.14 1.21 -0.54; H -2.31 -0.40 -1.25; H 1.46 -1.32 -1.82; H 0.20 -2.40 -1.23; Si 1.99 -2.19 0.45; H -1.44 -2.71 0.48; H 2.40 0.38 -2.14; H -2.33 -1.62 1.56; Si -1.43 1.26 -2.83"}, "cell 3": {"from_its_crystal_eV": 4.92, "film's_bonds_changed": {"broken": {"C–H": 4}, "made": {"C–H": 1}}, "neighbours_Å": "H 1.68, H 1.68, H 1.69, C 1.85, C 2.15, O 2.39", "guest's_Bader_charge_e": 1.84, "cell's_moment_μB": 0, "highest_filled_level": {"over_the_film's_valence_edge_eV": 1.18, "share_on_the_guest": 0.23}, "lowest_empty_level": {"over_the_film's_valence_edge_eV": 5.42, "share_on_the_guest": 0.44}, "atoms_within_3.6_Å_of_the_guest_xyz": "H -1.00 1.20 0.63; H 0.69 1.53 0.05; H -1.44 -0.42 0.78; C -0.66 -0.18 -1.72; C 0.73 -1.63 1.20; H -0.98 0.88 -1.80; O 2.28 -0.49 -0.53; H 0.31 -2.52 0.71; H 0.40 -1.62 2.24; Si 2.50 -1.39 0.85; Si -1.23 -1.51 -2.80; H 1.73 2.14 -2.09"}, "cell 4": {"from_its_crystal_eV": 4.95, "film's_bonds_changed": {"broken": {"C–H": 5}, "made": {"C–H": 2}}, "neighbours_Å": "H 1.65, H 1.65, H 1.65, C 2.13, C 2.14, C 2.14, O 2.85", "guest's_Bader_charge_e": 1.79, "cell's_moment_μB": 0, "highest_filled_level": {"over_the_film's_valence_edge_eV": 0.94, "share_on_the_guest": 0.22}, "lowest_empty_level": {"over_the_film's_valence_edge_eV": 4.92, "share_on_the_guest": 0.43}, "atoms_within_3.6_Å_of_the_guest_xyz": "H 1.21 0.41 1.04; H 1.23 0.95 -0.57; H 0.15 1.58 0.47; C -2.00 0.65 0.35; C 0.29 -1.62 1.36; C 0.56 -0.65 -1.96; H -2.21 0.07 1.26; H -0.44 -1.42 2.15; H -0.36 -1.06 -2.40; H -2.64 0.23 -0.43; H 0.96 0.10 -2.64; H 1.26 -1.75 1.83; O -1.57 -2.34 -0.46; Si -0.22 -2.98 0.25; Si 1.70 -2.11 -1.85; Si -2.30 2.42 0.61; O 0.96 -3.18 -0.85"}}}, "+1": {"mean_from_its_crystal_eV": {"r²SCAN": 5.52, "r²SCAN+rVV10": 5.48, "PBEsol": 5.97}, "mean_from_the_free_atom_eV": {"r²SCAN": -2.4, "r²SCAN+rVV10": -2.87, "PBEsol": -3.17, "HSE06": -2.2, "DD-PBE0": -2.2}, "r²SCAN_lowest_sites": {"cell 1": {"from_its_crystal_eV": 5.59, "charge_correction_in_that_eV": 0.48, "film's_bonds_changed": {"broken": {"C–H": 1}}, "neighbours_Å": "H 1.67, C 2.13, O 2.21, O 2.24, O 2.52, O 2.86", "guest's_Bader_charge_e": 1.52, "cell's_moment_μB": 3.0, "guest's_Hirshfeld_moment_μB": 2.55, "highest_filled_level": {"over_the_film's_valence_edge_eV": 1.97, "share_on_the_guest": 0.7}, "lowest_empty_level": {"over_the_film's_valence_edge_eV": 4.31, "share_on_the_guest": 0.62}, "atoms_within_3.6_Å_of_the_guest_xyz": "H -1.47 0.72 0.35; C 1.38 1.33 0.91; O -0.30 -1.51 1.58; O -0.18 1.29 -1.82; O -1.49 -0.86 -1.84; H 2.34 1.20 0.37; H 1.59 1.07 1.95; O 1.94 -2.03 0.55; Si -1.64 0.68 -2.36; Si 0.82 -2.77 1.47; Si -1.80 -1.52 2.36; Si 1.05 3.14 0.80; O -2.90 -1.55 1.19; Si 0.49 2.80 -2.11"}, "cell 2": {"from_its_crystal_eV": 5.58, "charge_correction_in_that_eV": 0.48, "film's_bonds_changed": {"broken": {"C–H": 2}}, "neighbours_Å": "H 1.68, H 1.69, C 1.82, O 2.14, O 2.45", "guest's_Bader_charge_e": 1.8, "cell's_moment_μB": 1.0, "guest's_Hirshfeld_moment_μB": 0.94, "highest_filled_level": {"over_the_film's_valence_edge_eV": 1.14, "share_on_the_guest": 0.64}, "lowest_empty_level": {"over_the_film's_valence_edge_eV": 3.48, "share_on_the_guest": 0.62}, "atoms_within_3.6_Å_of_the_guest_xyz": "H 1.47 -0.66 -0.48; H -0.39 -1.61 0.30; C 0.63 0.61 1.60; H 0.31 -0.40 1.99; O -0.03 0.95 -1.92; O -2.42 0.25 0.28; O -2.00 -0.65 -2.08; O 1.75 2.31 -0.70; Si -1.13 0.32 -3.04; Si 0.93 2.37 -2.09; Si -3.15 -0.69 -0.90; Si 1.28 2.01 2.60; O -1.04 3.40 0.30; Si -3.04 0.75 1.78; H 0.26 -2.39 2.68"}, "cell 3": {"from_its_crystal_eV": 5.33, "charge_correction_in_that_eV": 0.51, "film's_bonds_changed": {"broken": {"C–H": 2}}, "neighbours_Å": "H 1.67, H 1.67, C 2.04, C 2.09, O 2.16, O 2.46", "guest's_Bader_charge_e": 1.87, "cell's_moment_μB": 1.0, "guest's_Hirshfeld_moment_μB": 0.85, "highest_filled_level": {"over_the_film's_valence_edge_eV": 1.1, "share_on_the_guest": 0.61}, "lowest_empty_level": {"over_the_film's_valence_edge_eV": 2.96, "share_on_the_guest": 0.58}, "atoms_within_3.6_Å_of_the_guest_xyz": "H -1.28 0.79 -0.72; H 0.12 0.81 -1.45; C 0.37 1.57 1.25; C -1.69 -1.04 0.63; O 1.74 -0.90 -0.90; H 1.45 1.70 1.03; O 1.35 -1.43 1.49; H -1.93 -1.69 -0.22; H -1.36 -1.69 1.46; H -0.14 2.48 0.89; Si 2.09 -2.12 0.20; O -0.88 -1.68 -2.62; Si 0.28 1.47 3.10; Si 2.49 -0.54 -2.40; Si -3.32 -0.27 1.08"}, "cell 4": {"from_its_crystal_eV": 5.59, "charge_correction_in_that_eV": 0.48, "film's_bonds_changed": {"broken": {"C–H": 1}}, "neighbours_Å": "H 1.69, C 2.13, O 2.17, O 2.28, O 2.67", "guest's_Bader_charge_e": 1.5, "cell's_moment_μB": 3.0, "guest's_Hirshfeld_moment_μB": 2.62, "highest_filled_level": {"over_the_film's_valence_edge_eV": 1.55, "share_on_the_guest": 0.73}, "lowest_empty_level": {"over_the_film's_valence_edge_eV": 4.18, "share_on_the_guest": 0.66}, "atoms_within_3.6_Å_of_the_guest_xyz": "H -1.29 0.11 -1.08; C -0.62 -1.46 1.42; O -0.41 1.91 0.94; O 0.51 -1.80 -1.30; H -1.26 -2.17 0.89; O 1.65 0.86 1.92; H -1.22 -1.00 2.21; Si 0.91 2.33 1.92; O 1.91 -2.48 0.82; Si 0.86 -2.33 2.09; H -3.06 0.61 1.06; Si -1.91 2.72 0.71; Si 1.65 -2.91 -0.70; H -1.24 0.88 -3.13; Si -0.24 -2.14 -2.78"}}}, "+2": {"mean_from_its_crystal_eV": {"r²SCAN": 7.36, "r²SCAN+rVV10": 7.24, "PBEsol": 7.6}, "mean_from_the_free_atom_eV": {"r²SCAN": -0.56, "r²SCAN+rVV10": -1.11, "PBEsol": -1.54, "HSE06": -0.7, "DD-PBE0": -0.99}, "r²SCAN_lowest_sites": {"cell 1": {"from_its_crystal_eV": 7.18, "charge_correction_in_that_eV": 1.94, "film's_bonds_changed": {"broken": {"C–H": 1}}, "neighbours_Å": "H 1.66, C 2.05, O 2.06, O 2.20, O 2.28, O 2.72", "guest's_Bader_charge_e": 1.93, "cell's_moment_μB": 2.0, "guest's_Hirshfeld_moment_μB": 1.72, "highest_filled_level": {"over_the_film's_valence_edge_eV": -0.6, "share_on_the_guest": 0.64}, "lowest_empty_level": {"over_the_film's_valence_edge_eV": 1.26, "share_on_the_guest": 0.6}, "atoms_within_3.6_Å_of_the_guest_xyz": "H -1.33 0.86 0.48; C 1.32 1.40 0.72; O -0.33 -1.42 1.45; O -1.23 -0.65 -1.70; O -0.11 1.45 -1.76; H 1.20 1.01 1.76; H 2.35 1.17 0.41; O 1.90 -1.89 0.48; Si -1.54 0.86 -2.35; Si 0.87 -2.67 1.48; Si -1.85 -1.47 2.30; O -2.89 -1.38 1.09; Si -0.86 -2.05 -2.65; Si 1.08 3.26 0.75; O -0.65 -3.18 -1.53"}, "cell 2": {"from_its_crystal_eV": 7.26, "charge_correction_in_that_eV": 2.0, "film's_bonds_changed": {"broken": {"C–H": 1}}, "neighbours_Å": "H 1.67, C 2.12, O 2.15, O 2.16, O 2.27, O 2.33, O 2.48", "guest's_Bader_charge_e": 1.94, "cell's_moment_μB": 2.0, "guest's_Hirshfeld_moment_μB": 1.65, "highest_filled_level": {"over_the_film's_valence_edge_eV": -0.37, "share_on_the_guest": 0.65}, "lowest_empty_level": {"over_the_film's_valence_edge_eV": 1.93, "share_on_the_guest": 0.63}, "atoms_within_3.6_Å_of_the_guest_xyz": "H 0.29 -1.63 -0.22; C 1.24 -0.42 1.66; O 0.35 0.03 -2.12; O -2.04 -0.70 -0.02; O -1.25 0.70 1.76; O 1.90 1.18 -0.64; O -0.56 2.41 0.10; H 0.65 -1.03 2.36; H 2.11 -1.02 1.37; Si 1.38 1.38 -2.22; Si -0.75 2.30 1.73; Si -2.63 -0.20 1.49; Si 1.84 1.10 2.54; O -1.74 -1.47 -2.49; O 0.65 2.26 2.51; Si -0.70 -0.59 -3.32; Si -2.75 -1.68 -1.25; Si -0.87 3.13 -1.38; O 0.47 2.72 -2.25"}, "cell 3": {"from_its_crystal_eV": 7.58, "charge_correction_in_that_eV": 1.92, "film's_bonds_changed": {"broken": {"C–H": 1}}, "neighbours_Å": "H 1.66, C 2.07, O 2.11, O 2.12, O 2.30, O 2.65", "guest's_Bader_charge_e": 1.91, "cell's_moment_μB": 2.0, "guest's_Hirshfeld_moment_μB": 1.73, "highest_filled_level": {"over_the_film's_valence_edge_eV": -0.82, "share_on_the_guest": 0.64}, "lowest_empty_level": {"over_the_film's_valence_edge_eV": 1.12, "share_on_the_guest": 0.62}, "atoms_within_3.6_Å_of_the_guest_xyz": "H 1.41 -0.68 0.54; C 0.37 1.88 0.78; O 0.93 0.96 -1.63; O -1.00 -1.83 0.40; O -1.07 -0.15 2.03; O 0.13 -1.96 -1.77; H 0.98 1.85 1.68; H -0.51 2.52 0.93; H -1.68 1.66 -1.52; Si 1.28 2.41 -0.74; Si -1.23 -1.82 2.07; Si -1.02 -2.82 -0.96; Si 1.83 0.50 -2.99"}, "cell 4": {"from_its_crystal_eV": 7.44, "charge_correction_in_that_eV": 1.91, "film's_bonds_changed": {"broken": {"C–H": 1}}, "neighbours_Å": "H 1.69, C 2.12, O 2.16, O 2.19, O 2.23, O 2.24", "guest's_Bader_charge_e": 1.93, "cell's_moment_μB": 2.0, "guest's_Hirshfeld_moment_μB": 1.72, "highest_filled_level": {"over_the_film's_valence_edge_eV": -0.54, "share_on_the_guest": 0.68}, "lowest_empty_level": {"over_the_film's_valence_edge_eV": 1.81, "share_on_the_guest": 0.66}, "atoms_within_3.6_Å_of_the_guest_xyz": "H -1.42 0.24 -0.88; C -1.04 -1.06 1.51; O -0.66 1.98 0.57; O 0.11 -1.44 -1.65; O 1.21 -1.82 0.47; O 1.24 0.93 1.62; H -1.85 -1.64 1.06; H -1.46 -0.39 2.26; Si 0.41 -2.07 1.99; Si 1.19 -2.59 -0.99; Si 0.55 2.47 1.64; O 1.41 -1.28 3.00; Si 2.19 0.14 2.82; H -3.40 0.75 0.79; Si -2.18 2.82 0.38"}}}}, "doubts": ["The cells are too small for a higher charge, which may be stabler.", "Some of these results are doubtful; see the notes after them."], "notes_on_the_results": {"doubts": ["No lower charge than the stablest was tried.", "At charge 0, the cells' sites rank quite differently in PBEsol and DD-PBE0 than in r²SCAN, so the mean there is probably too high, and its levels unsure.", "At charge +1, the cells' sites rank quite differently in DD-PBE0 than in r²SCAN, so the mean there is probably too high, and its levels unsure."]}, "run_times": ["the guest's starting places, by geometry alone, 4 runs: 17 to 18 s each on 4 vCPUs (Intel Xeon).", "relaxations with a learned potential, and not DFT, 24 runs (145 atoms): 7 to 37 s each on one shared H100.", "relaxations at each charge, in r²SCAN at the searches' cutoff, in our DFT code, 4 runs (145 atoms): 187 to 211 s each on one H100.", "single points in r²SCAN, then r²SCAN+rVV10, then PBEsol, with the search for lower states, in our DFT code, 16 runs (144 to 145 atoms): 49 to 573 s each on 8 vCPUs (AMD EPYC, AMD EPYC 9755, Intel Xeon 6975P-C, Intel Xeon Platinum 8259CL, Intel Xeon Platinum 8488C).", "single points in HSE06, then DD-PBE0, with the search for lower states, in our DFT code, 4 runs (144 atoms): 18 to 22 s each on one H200.", "relaxations at each charge, in r²SCAN at the searches' cutoff, in our DFT code, 4 runs (145 atoms): 515 to 2,353 s each on 4 vCPUs (AMD EPYC 9755).", "single points in HSE06, then DD-PBE0, with the search for lower states, in our DFT code, 12 runs (145 atoms): 31 to 70 s each on one H100.", "relaxations of the film with the guest taken out, in r²SCAN at the searches' cutoff, in our DFT code, 4 runs (144 atoms): 396 to 691 s each on 4 vCPUs (AMD EPYC 9755).", "single points in r²SCAN, with the search for lower states, in our DFT code, 2 runs (144 atoms): 71 to 128 s each on 8 vCPUs (AMD EPYC 9755).", "the free atom in r²SCAN, in our DFT code (1 atoms): 44 s on 8 vCPUs (AMD EPYC).", "the free atom in r²SCAN+rVV10, in our DFT code (1 atoms): 45 s on 8 vCPUs (AMD EPYC).", "the free atom in PBEsol, in our DFT code (1 atoms): 18 s on 8 vCPUs (AMD EPYC).", "the free atom in HSE06, in our DFT code (1 atoms): 46 s on 8 vCPUs (AMD EPYC).", "the free atom in DD-PBE0, in our DFT code (1 atoms): 130 s on 8 vCPUs (Intel Xeon).", "the guest's own crystal, relaxed in r²SCAN, in our DFT code (1 atoms): 10 s on 8 vCPUs (AMD EPYC).", "the guest's own crystal, relaxed in r²SCAN+rVV10, in our DFT code (1 atoms): 9 s on 8 vCPUs (AMD EPYC).", "the guest's own crystal, relaxed in PBEsol, in our DFT code (1 atoms): 8 s on 8 vCPUs (AMD EPYC)."]}